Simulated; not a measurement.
{"formula": "Cs2Hg3Br8", "space_group": "Cm", "property": "electric field gradients and quadrupole couplings", "method": {"name": "r²SCAN+rVV10", "program": "dft", "known_error": "These runs use's own PAW data, which differ from the ground state's."}, "notes": ["The gradients are for atoms at rest. Vzz is the tensor's principal value of largest size. A coupling is the size of eQVzz/h, for the isotope's tabulated quadrupole moment Q (Stone, IAEA, INDC(NDS)-0833, 2021). A site's number counts its element's sites in the structure's order.", "Spin–orbit coupling is left out, which can move the gradients at and beside Hg. In our tests it moved some heavy elements' by next to nothing, and Bi's in Bi₂Se₃ by over half.", "The remaining notes are on the crystal's structure and ground state.", "The gap of a halide in r²SCAN+rVV10 is typically 25 to 35% too narrow, by our tests.", "With spin–orbit coupling a gap in r²SCAN+rVV10 is usually too narrow, so it needn't be nearer the real one than the gap without."], "caution": "Some of these results are doubtful; see the notes after them.", "structure": {"cell": {"a": 6.766, "b": 20.751, "c": 7.149, "beta": 108.52}, "sites": [["Cs", "4b", 0, 0.1301, 0], ["Hg", "2a", 0.2024, 0, 0.5562], ["Hg", "4b", 0.386, 0.1921, 0.6294], ["Br", "2a", 0.3436, 0, 0.9251], ["Br", "2a", 0.8725, 0, 0.2711], ["Br", "4b", 0.4663, 0.0925, 0.4478], ["Br", "4b", 0.4555, 0.3084, 0.492], ["Br", "4b", 0.5036, 0.1955, 1.0069]], "relaxed_in": "r²SCAN+rVV10", "starting_structure": "a guess, made by putting other elements into another crystal's structure, and relaxing or resizing it with learned potentials"}, "values": {"sites": {"Cs": {"Vzz_1e21_V_per_m2": 5.86, "asymmetry": 0.03, "isotope": "133Cs", "quadrupole_coupling_size_MHz": 0.486, "highest_NQR_line_MHz": 0.104}, "Hg1": {"Vzz_1e21_V_per_m2": -37.7, "asymmetry": 0.47, "Vzz_axis": "at 18° to its shortest bond (to Br)", "isotope": "201Hg", "quadrupole_coupling_size_MHz": 353, "highest_NQR_line_MHz": 183}, "Hg2": {"Vzz_1e21_V_per_m2": -18.4, "asymmetry": 0.98, "isotope": "201Hg", "quadrupole_coupling_size_MHz": 173, "highest_NQR_line_MHz": 99.1}, "Br1": {"Vzz_1e21_V_per_m2": 44.0, "asymmetry": 0.03, "isotope": "79Br", "quadrupole_coupling_size_MHz": 329, "highest_NQR_line_MHz": 164}, "Br2": {"Vzz_1e21_V_per_m2": 45.2, "asymmetry": 0.02, "isotope": "79Br", "quadrupole_coupling_size_MHz": 337, "highest_NQR_line_MHz": 169}, "Br3": {"Vzz_1e21_V_per_m2": 29.4, "asymmetry": 0.66, "isotope": "79Br", "quadrupole_coupling_size_MHz": 220, "highest_NQR_line_MHz": 118}, "Br4": {"Vzz_1e21_V_per_m2": -22.9, "asymmetry": 0.56, "isotope": "79Br", "quadrupole_coupling_size_MHz": 171, "highest_NQR_line_MHz": 90.0}, "Br5": {"Vzz_1e21_V_per_m2": 39.6, "asymmetry": 0.05, "isotope": "79Br", "quadrupole_coupling_size_MHz": 296, "highest_NQR_line_MHz": 148}}}, "ground_state": {"method": "r²SCAN+rVV10", "program": "dft", "energy_above_hull_meV_per_atom": 30, "magnetic_order": "none"}, "notes_on_the_results": {"notes": ["We haven't compared a gradient at Hg1 and Hg2 with measurement, so the known error doesn't cover it.", "Where the asymmetry is near 1, Vzz's sign and axis say little.", "The remaining notes are on the crystal's structure and ground state.", "The crystal's relaxation moved far from the starting structure."]}, "run_times": {"this_property": ["r²SCAN+rVV10 single point with electric field gradients (13 atoms, 108 k-points): 68 s on 4 vCPUs (Intel Xeon)."]}}